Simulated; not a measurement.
{"material": "amorphous Sb₃₈Se₅₇S₅", "nominal_atomic_percent": {"S": 5.0, "Sb": 38.0, "Se": 57.0}, "how_its_cells_were_made": "A learned potential (a NEP) cooled 6 melts of about 100 atoms (starting temperature 1200 K) at 0.7 to 6.3 K/ps, under 0.3 GPa, and another, PET-MAD, annealed them. VASP, in r²SCAN+rVV10 without spin, then relaxed each glass's atoms and volume at 0 K. The melts were cooled under a load, which was chosen to bring six trial glasses near their measured densities. So fast a quench leaves more disorder than a real glass has, and the composition may really crystallise or unmix.", "cells": 6, "density": {"method": "The volume that VASP's r²SCAN+rVV10 gave after the learned potential's quench.", "known_error": "It was about 4% under the measured density in 32 chalcogenide glasses and films.", "g_per_cm3": 5.15}, "thermal_conductivity": {"method": "Calculated by the harmonic theory of Allen and Feldman, in r²SCAN+rVV10 without spin, by our plane-wave PAW DFT code. That relaxed each cell's atoms again at its volume, to 0.003 eV/Å, and found its force constants by perturbation theory, at 300 eV and Γ. They were interpolated to 4×4×4 wavevectors. The long-ranged forces of the Born charges are left out in every cell, where the filled and empty levels at that k-point, which may be a defect's, lie within 0.5 eV, and the levels there are smeared by 0.05 eV. A mode's diffusivity sums its couplings to the others by the heat flux, and we gave that sum's delta function a Gaussian's standard deviation of 0.33 to 0.35 meV, which is four spacings of the lower half of the modes. The modes have Bose–Einstein statistics, and the structure is frozen at every temperature. Anharmonicity, the long free paths of sound waves, any electrons' heat and a film's interfaces are left out.", "known_error": "It usually reads low, and it failed its check on changes. For about 35 chalcogenide glasses and films at room temperature, it gave a median of about 0.75 of the measured value, and 0.6 to 1.15 for eight in ten. Most bulk selenides read about 0.7, as did Ge₂Sb₂Te₅, the best-measured film, while one laboratory's films and two Te-rich glasses mostly read high. It followed the changes among bulk Ge–Ga–Se glasses, but among like tellurides it did worse than assuming none. Other temperatures are unchecked, and many such glasses soften or crystallise below 600 K.", "numerical_tests": "In tests on about ten chalcogenide cells, another k-point moved the value at 300 K by up to 4%, and the recommended 500 eV by about 1% at most. Leaving out the Born charges' forces lowered it by 2 to 6%. VASP's force constants, with our own sum, gave 7% more in one cell. Twice the atoms moved GeSe₂'s by −1 ± 3%.", "cautions": ["Some of these results are doubtful; see the notes after them."], "at_300_k_w_per_m_k": 0.18, "its_standard_error_over_the_cells": 0.005, "by_cell_at_300_k_w_per_m_k": {"1": 0.186, "2": 0.171, "3": 0.174, "4": 0.169, "5": 0.203, "6": 0.178}, "thermal_diffusivity_at_300_k_mm2_per_s": 0.135, "by_temperature_w_per_m_k": {"100 K": 0.162, "150 K": 0.173, "200 K": 0.177, "250 K": 0.179, "300 K": 0.18, "400 K": 0.182, "500 K": 0.182, "600 K": 0.182}, "notes_on_the_results": {"cautions": ["In cells 1, 2, 3 and 4, some interpolated modes away from Γ are imaginary, and are left out.", "In cells 1 and 4, halving or doubling the Gaussian changes the value at 300 K by 13 to 20%.", "In cells 1 and 4, halving or doubling the Gaussian changes the value at 100 K by 14 to 23%."]}}, "minimum_thermal_conductivity": {"method": "Cahill and Pohl's formula, for comparison, with the speeds of sound from Voigt's averages of VASP's r²SCAN+rVV10 elastic constants. For those a learned potential proposed how the ions follow a strain.", "known_error": "It reads high. For about 35 chalcogenides, the value at 300 K was a median 1.3 times the measured one, and 1.1 to 2.1 for eight in ten. Such cells' Young's moduli average about 14% under the measured ones, so the speeds are probably a little low.", "longitudinal_and_transverse_speeds_km_per_s": [2.37, 1.25], "at_300_k_w_per_m_k": 0.28, "at_high_temperature_w_per_m_k": 0.28}, "thermodynamics": {"method": "Our harmonic sums over the same r²SCAN+rVV10 modes of our DFT code, at constant volume.", "known_error": "They weren't checked against measurements. They leave out anharmonicity, expansion, the glass transition and the configurational entropy.", "heat_capacity_j_per_g_k": {"100 K": 0.204, "150 K": 0.234, "200 K": 0.248, "250 K": 0.255, "300 K": 0.259, "400 K": 0.263, "500 K": 0.265, "600 K": 0.266}, "vibrational_entropy_at_300_k_j_per_k_and_mole_of_atoms": 44.3, "zero_point_energy_mev_per_atom": 22.5}, "vibrations": {"method": "Our sums over the same harmonic r²SCAN+rVV10 modes and Allen–Feldman diffusivities of our DFT code, with the cells pooled. A participation ratio is 1 where all atoms share a mode's energy equally.", "known_error": "They weren't checked against measurements. In four cells of various glasses, VASP's wavenumbers agreed within about 5 cm⁻¹ (root mean square). So small a cell describes the lowest band poorly, and overstates a localised mode's participation ratio.", "columns": ["per cent of the modes", "their mean diffusivity in mm²/s", "per cent of the conductivity at 300 K", "their mean participation ratio at Γ"], "by_wavenumber_per_cm": {"0 to 50": [17.9, 0.323, 44.3, 0.47], "50 to 100": [30.0, 0.15, 34.2, 0.44], "100 to 150": [16.4, 0.076, 9.3, 0.25], "150 to 200": [18.1, 0.062, 8.1, 0.23], "200 to 250": [14.1, 0.041, 4.1, 0.2], "250 to 300": [2.1, 0.004, 0.1, 0.02], "300 to 350": [1.3, 0.001, 0.0, 0.02], "350 to 400": [0.1, 0.0, 0.0, 0.02], "400 to 450": [0.1, 0.0, 0.0, 0.02]}}, "notes_on_the_results": {"remarks": ["3 of the 6 melts showed Bragg peaks at first, and ended amorphous only when cooled again, faster."]}, "run_times": ["r²SCAN+rVV10 relaxation, perturbation theory and Allen–Feldman sums in our DFT code, 6 runs (100 atoms): 828 to 1,200 s each on 16 vCPUs (AMD EPYC)."]}